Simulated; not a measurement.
{"formula": "Sr2LaF7", "space_group": "P3m1", "property": "Pockels effect", "method": {"name": "r²SCAN perturbation theory for χ⁽²⁾, the Raman tensors, the Born charges and the vibrations at Γ, in a clamped cell at 0 K and at low optical frequency", "program": "The DFT code, with our own scripts for combining those by Veithen, Gonze and Ghosez's formula", "known_error": "In our tests on ten bulk crystals with gaps over 1.5 eV in r²SCAN, a main entry was typically 16% from the measured one and 0.6 to 1.3 times it, but three or four times off against films of AlN and GaN, and other entries were rougher."}, "notes": ["r is in Voigt's notation, with x along a and z along c. Symmetry gives the entries that aren't listed, and all change sign in the inverted crystal.", "Each largest value is over all polarisations of the light and directions of the field. The field's sense, which isn't given, is the one that makes r positive, and its parts' signs follow that.", "A field E changes the refractive index n by −n³rE/2.", "The remaining notes are on the crystal's structure and ground state.", "The gap of a halide in r²SCAN is typically 25 to 35% too narrow, by our tests."], "structure": {"cell": {"a": 4.104, "c": 10.17}, "sites": [["Sr", "1a", 0, 0, 0], ["Sr", "1b", "1/3", "2/3", 0.3318], ["La", "1c", "2/3", "1/3", 0.6493], ["F", "1a", 0, 0, 0.2393], ["F", "1a", 0, 0, 0.5213], ["F", "1a", 0, 0, 0.7627], ["F", "1b", "1/3", "2/3", 0.0791], ["F", "1b", "1/3", "2/3", 0.6272], ["F", "1c", "2/3", "1/3", 0.4062], ["F", "1c", "2/3", "1/3", 0.901]], "relaxed_in": "r²SCAN", "starting_structure": "a calculated one from the Alexandria database"}, "values": {"largest_r_pm_per_V": 1.44, "largest_n3r_pm_per_V": 5.51, "largest_n3r_over_the_permittivity_along_the_field_pm_per_V": 0.48, "of_the_largest_r": {"light_polarised": "at θ = 84° from z and φ = 30° from x", "field": "at θ = 83° from z and φ = −150° from x", "electrons_part_pm_per_V": 0.23, "ions_part_pm_per_V": 1.21, "clamped_permittivity_along_the_field": 11.6, "vibrations_that_give_most": [{"frequency_cm-1": 153, "part_pm_per_V": 0.83, "kinetic_energy": "86% on F"}, {"frequency_cm-1": 174, "part_pm_per_V": 0.67, "kinetic_energy": "82% on F and 10% on La"}, {"frequency_cm-1": 398, "part_pm_per_V": -0.34, "kinetic_energy": "97% on F"}]}, "r_pm_per_V": {"r22": -1.42, "r33": -0.51, "r13": -0.17, "r51": 0.14}, "electrons_parts_pm_per_V": {"r22": -0.23, "r33": 0.05, "r13": 0.07, "r51": 0.07}, "ions_parts_pm_per_V": {"r22": -1.19, "r33": -0.56, "r13": -0.24, "r51": 0.06}, "refractive_indices_for_light_polarised": {"across c": 1.563, "along c": 1.542}}, "ground_state": {"method": "r²SCAN", "program": "dft", "energy_above_hull_meV_per_atom": 46, "magnetic_order": "none"}, "notes_on_the_results": {"notes": ["The electrons' response keeps r²SCAN's own gap, which is about 6.4 eV on its k-mesh, though a mesh can miss the band edges. The cell is clamped, as above its acoustic resonances, so the part that a piezoelectric strain adds is left out.", "The product n³r is largest for about the same light and field as r.", "The ratio of n³r to the clamped permittivity along the field is largest for about the same light and field as r."]}, "run_times": {"this_property": ["r²SCAN DFPT Raman tensors and χ⁽²⁾ with their ground state (10 atoms, 32 k-points, 50-point k-mesh for the density and further k-points of its own for the field's response): 14 s on 16 vCPUs (AMD EPYC).", "r²SCAN DFPT Γ-point phonons, permittivity and Born charges with their ground state (10 atoms, 72 k-points, further k-points of its own for the field's response): 29 s on 16 vCPUs (Intel Xeon).", "Together these used 11 vCPU-minutes."]}}